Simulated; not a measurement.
{"formula": "ZnNi4O5", "space_group": "C2/m", "property": "electronic permittivity and Born charges", "method": {"name": "HSE06 perturbation theory, with the ions held, on the structure from r²SCAN+U (U = 2.4 eV on Ni), in its magnetic order", "program": "dft", "known_error": "In our tests of HSE06 on 15 magnetic insulators, beside four in which it gave no value or didn't finish, the electronic permittivity was typically 6% from the measured one, and no crystal's mean error was much over 10%, except in two compounds of Eu, whose values were 20 and 51% too high."}, "notes": ["The indices and the reflectance, at normal incidence, hold well below the gap and above the vibrations, and the polarisability is by Clausius and Mossotti's relation. A single permittivity is a mean over directions, and the single index and the reflectance follow from the mean electronic permittivity. The principal indices are listed lowest first, and the birefringence is their spread.", "Tensors have x along a and y in the plane of a and b, and a Born tensor is that of the atom at its site's listed position, with a row for each direction of the field. An element's sites are numbered in the structure's order.", "The structure's stability wasn't tested in HSE06.", "The remaining notes are on the crystal's structure and ground state.", "In our tests on oxides of divalent Mn or Ni, the gap in r²SCAN with a U was mostly too narrow, by up to 1.8 eV.", "r²SCAN+U can choose the wrong magnetic order, or give one to a crystal that really has none."], "caution": "Some of these results are doubtful; see the notes after them.", "values": {"electronic_permittivity": 4.93, "refractive_index": 2.22, "principal_refractive_indices": [2.218, 2.219, 2.223], "birefringence": 0.004, "reflectance_below_the_gap": 0.144, "electronic_polarisability_Å3_per_formula_unit": 12.5, "electronic_permittivity_tensor": [[4.93, 0, -0.01], [0, 4.92, 0], [-0.01, 0, 4.93]], "born_charges_e": [{"site": "Zn", "mean": 2.49, "tensor": [[2.53, 0, -0.04], [0, 2.42, 0], [-0.03, 0, 2.52]]}, {"site": "Ni1", "mean": 2.17, "tensor": [[2.13, 0, -0.03], [0, 2.17, 0], [-0.02, 0, 2.21]]}, {"site": "Ni2", "mean": 2.18, "tensor": [[2.21, 0, 0.01], [0, 2.18, 0], [-0.01, 0, 2.15]]}, {"site": "O1", "mean": -2.19, "tensor": [[-2.2, 0, -0.02], [0, -2.19, 0], [0.04, 0, -2.19]]}, {"site": "O2", "mean": -2.23, "tensor": [[-2.25, 0, 0.04], [0, -2.25, 0], [0.03, 0, -2.18]]}, {"site": "O3", "mean": -2.27, "tensor": [[-2.25, 0, 0.01], [0, -2.22, 0], [-0.01, 0, -2.35]]}]}, "structure": {"cell": {"a": 9.851, "b": 2.973, "c": 7.268, "beta": 119.47}, "sites": [["Zn", "2a", 0, 0, 0], ["Ni", "4i", 0.2002, 0, 0.799], ["Ni", "4i", 0.4003, 0, 0.5996], ["O", "2c", 0, 0, 0.5], ["O", "4i", 0.2009, 0, 0.3021], ["O", "4i", 0.3989, 0, 0.1023]], "relaxed_in": "r²SCAN+U (U = 2.4 eV on Ni)", "starting_structure": "a calculated one from the Materials Project"}, "ground_state": {"method": "r²SCAN+U", "program": "dft", "energy_above_hull_meV_per_atom": 25, "magnetic_order": "antiferromagnetic"}, "notes_on_the_results": {"notes": ["The field's k-mesh was a little too coarse. So HSE06's response is corrected by half of the change that PBEsol+U shows from that mesh to a converged one, since HSE06's electronic permittivity changed by about that share in our tests. Uncorrected, the mean electronic permittivity is 4.89."]}, "run_times": {"this_property": ["HSE06 single point (20 atoms, 24 k-points, spin-polarised): 17 s on 16 vCPUs (AMD EPYC).", "HSE06 DFPT permittivity and Born charges with their ground state (20 atoms, 24 k-points, spin-polarised): 30 min on 16 vCPUs (AMD EPYC).", "PBEsol+U single point (20 atoms, 60 k-points, spin-polarised): 14 s on 4 vCPUs (AMD EPYC).", "PBEsol+U single point (20 atoms, 225 k-points, spin-polarised): 9 s on 16 vCPUs (AMD EPYC).", "PBEsol+U single point with band energies, 2 runs (20 atoms, 225 k-points, spin-polarised): 13 s (bands at 22 k-points) and 24 s (bands at 159 k-points) on 16 vCPUs (AMD EPYC).", "PBEsol+U DFPT permittivity and Born charges with their ground state (20 atoms, 24 k-points, spin-polarised): 83 s on 16 vCPUs (AMD EPYC).", "PBEsol+U DFPT permittivity and Born charges with their ground state (20 atoms, 96 k-points, 864-point k-mesh for the field's response in a reduced basis, spin-polarised): 14 min on 32 vCPUs (Intel Xeon).", "Together these used 16 vCPU-hours."]}}